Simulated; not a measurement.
{"formula": "Y2RuAuAl4", "space_group": "Amm2", "property": "optical response and colour of a metal", "method": {"name": "r²SCAN", "program": "dft", "known_error": "In our tests on 21 metals, its reflectance near 633 nm missed the measured one by 4 percentage points in the median, but by 19 to 28 in copper, TiN and AuAl₂, and in an earlier test by 38 in VN."}, "notes": ["The spectrum is that of independent particles, without local fields or spin–orbit coupling. The free electrons' damping isn't calculated, but taken as 0.1 eV. The transitions between bands are smeared by 0.1 eV, and their lifetimes, which would smooth peaks and dips, are left out.", "A reflectance is a flat surface's at normal incidence, and the colour is that of its mirror reflection in daylight. They and ε are means over polarisations. The film is free-standing and has that mean ε, and the sunlight is AM1.5G. The sphere is far smaller than the wavelength, and a value for a range is a mean over photon energy.", "The lowest plasmon is taken as the first energy at which ε₁ rises through zero with an ε₂ under 2, or under 5 if that zero is sharp. The strongest peak of energy loss can lie far higher. Over 8 eV ε₁ often grazes zero, so the plasmon can be many eV wide, and another zero could have counted. Its energy hasn't been tested against measurement."], "values": {"unscreened_plasma_energy_of_free_electrons_eV": 3.61, "least_unscreened_plasma_energy_over_polarisations_eV": 2.62, "polarisation_of_plasmon_and_onset": "along b", "lowest_plasmon_eV": 15.32, "interband_onset_eV": null, "reflectance_percent": {"450 nm": 49, "550 nm": 52, "633 nm": 55, "650 nm": 56}, "permittivity_at_633_nm": {"ε1": -0.85, "ε2": 20}, "interband_ε2": {"0.5 eV": 58, "0.75 eV": 40, "1 eV": 25, "1.25 eV": 20, "1.5 eV": 21, "2 eV": 19, "3 eV": 14, "5 eV": 8.0}, "plasmonic_quality_−ε1/ε2_at_633_nm": 0.04, "colour_CIELAB": {"L*": 77, "a*": 1, "b*": 3, "C*": 3}, "sunlight_absorbed_by_an_opaque_piece_percent": 44, "daylight_through_a_10_nm_film_percent": 25, "width_of_hyperbolic_range_eV": 0.0, "absorption_of_a_small_sphere_in_water_um2_per_um3": {"400 to 700 nm": 16, "700 to 1350 nm": 5.6}, "mean_interband_ε2_from_800_to_2500_nm": 31}, "structure": {"cell": {"a": 7.098, "b": 4.21, "c": 10.355}, "sites": [["Y", "2a", 0, 0, 0], ["Y", "2b", 0.5, 0, 0.1343], ["Ru", "2a", 0, 0, 0.2775], ["Au", "2b", 0.5, 0, 0.8505], ["Al", "4c", 0.1885, 0, 0.7156], ["Al", "4c", 0.299, 0, 0.4151]], "relaxed_in": "r²SCAN", "starting_structure": "a calculated one from the Open Quantum Materials Database"}, "ground_state": {"method": "r²SCAN", "program": "dft", "energy_above_hull_meV_per_atom": 83, "magnetic_order": "none"}, "notes_on_the_results": {"notes": ["The free electrons' plasma energy is 3.61 eV (2.6 along a, 4.6 along b and 3.3 along c). The plasmon is given for light polarised along b, where the crystal conducts best. That polarisation's ε₁ first rises through zero at 1.53 eV, but with an ε₂ of 20 that is too damped to count as a plasmon. The lowest zero that is sharp, or has little loss, is the plasmon at 15.32 eV.", "For light polarised along b, the ε₂ of the transitions between bands is already over 1 at 0.3 eV, the lowest energy that is looked at, so no onset is given. A clear window, in which it stays under 1 just above the plasmon, is looked for only where the plasmon lies under 5 eV.", "At 633 nm, by axis, ε is −4.1 + 22i along a, −4.1 + 17i along b and 5.7 + 20i along c. Depending on the polarisation, it reflects 59% along a, 56% along b and 50% along c, a contrast of 9 points.", "The absorption of a small sphere of it in water has no strong, clear peak between 0.5 and 5 eV, but rises to 62 μm² per μm³ by 5 eV. The sphere's plasmon needs ε₁ near −3.5 and a small ε₂.", "From 3.13 eV to 4.72 eV, ε₁ is negative for one polarisation and positive for another, and that is the widest of several such stretches. But to count as hyperbolic it has to be larger in size than ε₂ in both, and no such range is 0.05 eV wide. Within that stretch it comes nearest at 4.25 eV, where ε is −0.77 + 7.5i along a, 2.3 + 9.2i along b and −1.9 + 7.8i along c."]}, "run_times": {"this_property": ["r²SCAN single point with independent-particle optics (8 atoms, 360 k-points, 97 bands, k·p interpolation between the k-points): 74 s on 4 vCPUs (AMD EPYC)."]}}